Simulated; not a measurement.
{"formula": "HfRu", "space_group": "Pm-3m", "property": "magnetic order and moments", "units": {"net spin moment": "μB per formula unit"}, "notes": ["The measured volume is a single paper's, mostly at room temperature, and other papers' can differ from it by 1 or 2%.", "A ground state's magnetic order is among collinear orders.", "A ground state's net spin moment is of the spins alone.", "A hybrid's magnetic order is among a few collinear orders from r²SCAN's search.", "The starting structure is a measured one from the Crystallography Open Database, with 2 atoms in the primitive cell.", "A method without structure_from relaxed the crystal itself. Its time sums all of its runs on this crystal, with any search of magnetic orders. A method with structure_from starts from that ground state, whose runs its time leaves out, and so does one with relaxed_again_from, which then relaxes the crystal by its own method. Runs on elements and free atoms, which many crystals share, are mostly left out too. Machines differ, so like runs' times can differ severalfold. K-points are counted before symmetry."], "calculated": {"the local density approximation": [{"method": "LDA", "program": "our DFT code", "values": {"magnetic order": "none", "net spin moment": 0.0}, "volume_above_measured_percent": -4.7, "vCPU_hours": 0.037, "longest_run": "Our DFT code, LDA relaxation (2 atoms, 2,916 k-points, 4 steps): 7 s on 4 vCPUs (AMD EPYC)"}], "GGAs": [{"method": "AM05", "program": "VASP 6.6.1", "values": {"magnetic order": "none", "net spin moment": 0.0}, "volume_above_measured_percent": -2.8}, {"method": "BLYP", "program": "our DFT code", "values": {"magnetic order": "none", "net spin moment": 0.0}, "volume_above_measured_percent": 5.1, "vCPU_hours": 0.039, "longest_run": "Our DFT code, BLYP relaxation (2 atoms, 2,916 k-points, 5 steps): 7 s on 4 vCPUs (AMD EPYC)"}, {"method": "PBE", "program": "VASP 6.6.1", "values": {"magnetic order": "none", "net spin moment": 0.0}, "volume_above_measured_percent": 1.2}, {"method": "PBE", "program": "our DFT code", "values": {"magnetic order": "none", "net spin moment": 0.0}, "volume_above_measured_percent": 1.4, "vCPU_hours": 0.038, "longest_run": "Our DFT code, PBE relaxation (2 atoms, 6,912 k-points, 5 steps): 8 s on 4 vCPUs (AMD EPYC)"}, {"method": "PBEsol", "program": "our DFT code", "values": {"magnetic order": "none", "net spin moment": 0.0}, "volume_above_measured_percent": -2.2, "vCPU_hours": 0.039, "longest_run": "Our DFT code, PBEsol relaxation (2 atoms, 6,912 k-points, 4 steps): 8 s on 4 vCPUs (Intel Xeon)"}, {"method": "PBEsol", "program": "VASP 6.6.1", "values": {"magnetic order": "none", "net spin moment": 0.0}, "volume_above_measured_percent": -2.4}, {"method": "revPBE", "program": "our DFT code", "values": {"magnetic order": "none", "net spin moment": 0.0}, "volume_above_measured_percent": 2.8, "vCPU_hours": 0.038, "longest_run": "Our DFT code, revPBE relaxation (2 atoms, 6,912 k-points, 5 steps): 8 s on 4 vCPUs (AMD EPYC)"}, {"method": "RPBE", "program": "our DFT code", "values": {"magnetic order": "none", "net spin moment": 0.0}, "volume_above_measured_percent": 3.4, "vCPU_hours": 0.037, "longest_run": "Our DFT code, RPBE relaxation (2 atoms, 6,912 k-points, 5 steps): 8 s on 4 vCPUs (Intel Xeon)"}], "GGAs with dispersion forces": [{"method": "BEEF-vdW", "program": "VASP 6.6.1", "values": {"magnetic order": "none", "net spin moment": 0.0}, "volume_above_measured_percent": 1.7}, {"method": "optB86b-vdW", "program": "VASP 6.6.1", "values": {"magnetic order": "none", "net spin moment": 0.0}, "volume_above_measured_percent": -1.1}, {"method": "optB88-vdW", "program": "VASP 6.6.1", "values": {"magnetic order": "none", "net spin moment": 0.0}, "volume_above_measured_percent": 0.4}, {"method": "PBE+D3", "program": "our DFT code", "values": {"magnetic order": "none", "net spin moment": 0.0}, "volume_above_measured_percent": -1.3, "vCPU_hours": 0.038, "longest_run": "Our DFT code, PBE+D3 relaxation (2 atoms, 2,916 k-points, 5 steps): 8 s on 4 vCPUs (Intel Xeon)"}, {"method": "rev-vdW-DF2", "program": "VASP 6.6.1", "values": {"magnetic order": "none", "net spin moment": 0.0}, "volume_above_measured_percent": -0.9}, {"method": "revPBE+D3", "program": "our DFT code", "values": {"magnetic order": "none", "net spin moment": 0.0}, "volume_above_measured_percent": -2.2, "vCPU_hours": 0.039, "longest_run": "Our DFT code, revPBE+D3 relaxation (2 atoms, 2,916 k-points, 5 steps): 7 s on 4 vCPUs (AMD EPYC)"}, {"method": "rVV10", "program": "VASP 6.6.1", "values": {"magnetic order": "none", "net spin moment": 0.0}, "volume_above_measured_percent": 3.1}, {"method": "vdW-DF-cx", "program": "VASP 6.6.1", "values": {"magnetic order": "none", "net spin moment": 0.0}, "volume_above_measured_percent": -2.2}, {"method": "vdW-DF2", "program": "VASP 6.6.1", "values": {"magnetic order": "none", "net spin moment": 0.0}, "volume_above_measured_percent": 7.4}, {"method": "vdW-DF3-opt2", "program": "VASP 6.6.1", "values": {"magnetic order": "none", "net spin moment": 0.0}, "volume_above_measured_percent": -1.1}], "meta-GGAs": [{"method": "LAK", "program": "VASP 6.6.1", "values": {"magnetic order": "none", "net spin moment": 0.0}, "volume_above_measured_percent": 3.7}, {"method": "MS2", "program": "VASP 6.6.1", "values": {"magnetic order": "none", "net spin moment": 0.0}, "volume_above_measured_percent": -2.2}, {"method": "OFR2", "program": "VASP 6.6.1", "values": {"magnetic order": "none", "net spin moment": 0.0}, "volume_above_measured_percent": -1.8}, {"method": "revTPSS", "program": "VASP 6.6.1", "values": {"magnetic order": "none", "net spin moment": 0.0}, "volume_above_measured_percent": -2.1}, {"method": "r²SCAN", "program": "our DFT code", "values": {"magnetic order": "none", "net spin moment": 0.0}, "volume_above_measured_percent": -0.2, "vCPU_hours": 0.048, "longest_run": "Our DFT code, r²SCAN relaxation (2 atoms, 6,912 k-points, 4 steps): 8 s on 4 vCPUs (AMD EPYC)"}, {"method": "r²SCAN", "program": "VASP 6.6.1", "values": {"magnetic order": "none", "net spin moment": 0.0}, "volume_above_measured_percent": -0.6}, {"method": "r²SCAN", "program": "ABINIT 10.8.3", "values": {"magnetic order": "none", "net spin moment": 0.0}, "volume_above_measured_percent": -0.4}, {"method": "r²SCAN+D3", "program": "our DFT code", "values": {"magnetic order": "none", "net spin moment": 0.0}, "volume_above_measured_percent": -1.4, "vCPU_hours": 0.046, "longest_run": "Our DFT code, r²SCAN+D3 relaxation (2 atoms, 6,912 k-points, 4 steps): 10 s on 4 vCPUs (Intel Xeon)"}, {"method": "r²SCAN+D4", "program": "our DFT code", "values": {"magnetic order": "none", "net spin moment": 0.0}, "volume_above_measured_percent": -0.7, "vCPU_hours": 0.047, "longest_run": "Our DFT code, r²SCAN+D4 relaxation (2 atoms, 6,912 k-points, 4 steps): 10 s on 4 vCPUs (Intel Xeon)"}, {"method": "r²SCAN+rVV10", "program": "our DFT code", "values": {"magnetic order": "none", "net spin moment": 0.0}, "volume_above_measured_percent": -1.2, "vCPU_hours": 0.053, "longest_run": "Our DFT code, r²SCAN+rVV10 relaxation (2 atoms, 6,912 k-points, 4 steps): 11 s on 4 vCPUs (Intel Xeon)"}, {"method": "r²SCAN-L", "program": "VASP 6.6.1", "values": {"magnetic order": "none", "net spin moment": 0.0}, "volume_above_measured_percent": 0.9}, {"method": "SCAN", "program": "VASP 6.6.1", "values": {"magnetic order": "none", "net spin moment": 0.0}, "volume_above_measured_percent": -2.2}], "hybrid functionals": [{"method": "B3LYP", "program": "our DFT code", "values": {"magnetic order": "none", "net spin moment": 0.0}, "volume_above_measured_percent": 2.9, "vCPU_hours": 1.5, "longest_run": "Our DFT code, B3LYP relaxation (2 atoms, 1,372 k-points, 5 steps): 2.2 min on 16 vCPUs (AMD EPYC)"}, {"method": "HSE06", "program": "our DFT code", "values": {"magnetic order": "none", "net spin moment": 0.0}, "volume_above_measured_percent": -0.3, "vCPU_hours": 1.2, "longest_run": "Our DFT code, HSE06 relaxation (2 atoms, 1,372 k-points, 4 steps): 96 s on 16 vCPUs (AMD EPYC)"}, {"method": "HSE06", "program": "VASP 6.6.1", "values": {"magnetic order": "none", "net spin moment": 0.0}, "volume_above_measured_percent": -1.4}, {"method": "HSE06+D3", "program": "our DFT code", "values": {"magnetic order": "none", "net spin moment": 0.0}, "volume_above_measured_percent": -3.9, "vCPU_hours": 1.4, "longest_run": "Our DFT code, HSE06+D3 relaxation (2 atoms, 1,372 k-points, 5 steps): 2.1 min on 16 vCPUs (AMD EPYC)"}, {"method": "HSEsol", "program": "our DFT code", "values": {"magnetic order": "none", "net spin moment": 0.0}, "volume_above_measured_percent": -2.6, "vCPU_hours": 2.1, "longest_run": "Our DFT code, HSEsol relaxation (2 atoms, 1,372 k-points, 5 steps): 3.9 min on 16 vCPUs (Intel Xeon)"}, {"method": "PBE0", "program": "our DFT code", "values": {"magnetic order": "none", "net spin moment": 0.0}, "volume_above_measured_percent": -0.2, "vCPU_hours": 1.9, "longest_run": "Our DFT code, PBE0 single point (2 atoms, 1,372 k-points, spin-polarised): 2.2 min on 16 vCPUs (Intel Xeon)"}, {"method": "r²SCAN0", "program": "our DFT code", "values": {"magnetic order": "none", "net spin moment": 0.0}, "volume_above_measured_percent": -0.7, "vCPU_hours": 1.6, "longest_run": "Our DFT code, r²SCAN0 single point (2 atoms, 1,372 k-points, spin-polarised): 2.4 min on 16 vCPUs (Intel Xeon)"}, {"method": "r²SCANh", "program": "our DFT code", "values": {"magnetic order": "none", "net spin moment": 0.0}, "volume_above_measured_percent": -0.5, "vCPU_hours": 1.3, "longest_run": "Our DFT code, r²SCANh relaxation (2 atoms, 1,372 k-points, 4 steps): 2.2 min on 16 vCPUs (Intel Xeon)"}]}}